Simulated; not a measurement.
{"formula": "Fr2RbTaPo4", "space_group": "I-42m", "property": "refractive index and optical absorption", "method": {"name": "r²SCAN with spin–orbit coupling, by independent particles, with the shift that would give HSE06's gap without the coupling, and without excitons, local fields or phonons", "program": "dft", "known_error": "In our tests it missed 15 measured gaps of compounds of Tl, Pb or Bi by 0.4 eV on average, mostly too low, and eight refractive indices were 4% too high."}, "notes": ["Each transition is smeared by 0.1 eV, which limits how well an onset is placed.", "The remaining notes are on the crystal's structure and ground state.", "One compound that might be among its lowest competing phases, Ta₂₁Po₁₃ (structure by analogy, space group P6mm, with 136 atoms in its primitive cell), went uncalculated, so the energy above the hull may be too low.", "Nearly all the compounds of Fr and Po from which the hull is built are copies of like elements' compounds, so a missing competing phase is likelier than usual.", "Without spin–orbit coupling, the gap in r²SCAN+rVV10 of a compound of Pb, Bi or Po can be far wider than the real one, as it is in PbTe and Bi₂Te₃.", "With spin–orbit coupling a gap in r²SCAN+rVV10 is usually too narrow, so it needn't be nearer the real one than the gap without."], "structure": {"cell": {"a": 9.407, "c": 8.834}, "sites": [["Fr", "4c", 0, 0.5, 0], ["Rb", "2a", 0, 0, 0], ["Ta", "2b", 0, 0, 0.5], ["Po", "8i", 0.1665, 0.1665, 0.3232]], "relaxed_in": "r²SCAN+rVV10", "starting_structure": "a guess, made by putting other elements into another crystal's structure, with its cell estimated from like compounds, by learned potentials and a fit to DFT's volumes"}, "values": {"refractive_index_at_long_wavelengths": 2.44, "electronic_permittivity": 5.96, "refractive_index_at_589_nm": 2.86, "refractive_index_at_589_nm_by_polarisation": {"across c": 2.85, "along c": 2.88}, "birefringence_at_long_wavelengths": 0.029, "birefringence_at_589_nm": 0.032, "abbe_number": null, "onset_of_direct_absorption_at_1_per_μm_eV": 1.41, "onset_above_band_gap_eV": 0.02, "onset_of_direct_absorption_at_10_per_μm_eV": 2.06, "direct_absorption_at_589_nm_per_μm": 11, "efficiency_of_an_ideal_solar_cell_0.5_μm_thick_by_direct_absorption_percent": 32.2}, "ground_state": {"method": "r²SCAN+rVV10", "program": "dft", "energy_above_hull_meV_per_atom": 27, "magnetic_order": "none"}, "notes_on_the_results": {"notes": ["Every transition is moved up by 0.37 eV, which without the coupling would make the least direct gap 1.83 eV, as in HSE06. The coupling narrows r²SCAN's least direct gap by 0.44 eV, to 1.02 eV, which the shift makes 1.39 eV. It narrows r²SCAN's band gap by 0.44 eV, and the same change turns the 1.83 eV in HSE06 into 1.39 eV.", "The polarisations' onsets lie close together: their spread, from where one reaches 1 per μm to where all do, is 0.06 eV.", "Up to 8 eV, the mean ε₂, smoothed by 0.1 eV, has peaks of 4.0 at 2.3 eV, 6.6 at 3.1 eV, 5.1 at 3.9 eV and 6.7 at 6.2 eV.", "Light of 589 nm lies above the direct gap, so the index there is the real part of a complex one, which we haven't tested and which can change fast with the wavelength. The mean index doesn't rise from 656 nm to 486, where it is 2.81 and 2.45, so it has no Abbe number.", "Sunlight (AM1.5G) offers 33.3 mA/cm² above the band gap of 1.39 eV, of which a film 500 nm thick on a mirror, with no reflection at its front, absorbs 32.0. With only the radiative loss of a perfect absorber with that gap, a film's efficiency would be 32.2%.", "Without the coupling, by the same functional and shift, absorption would reach 1 per μm at 1.83 eV, which is at its band gap of 1.83 eV; the spread between polarisations would be 0.10 eV; at 589 nm the absorption would be 6.4 per μm and the index 2.90; a film's efficiency would be 25.7%."]}, "run_times": {"this_property": ["r²SCAN single point, 2 runs (8 atoms): 14 s (3×3×3 k-mesh) and 27 s (5×5×5 k-mesh) on 4 vCPUs (Intel Xeon).", "r²SCAN single point with band energies, 2 runs (8 atoms, 3×3×3 k-mesh): 25 s (bands at 3 k-points) and 68 s (bands at 38 k-points) on 4 vCPUs (Intel Xeon).", "HSE06 single point with band energies (8 atoms, 45 k-points, bands at 4 k-points): 33 s on 32 vCPUs (Intel Xeon).", "r²SCAN+SOC single point with band energies (8 atoms, 3×3×3 k-mesh, with a search for the band edges over many further k-points): 83 s on 16 vCPUs (AMD EPYC).", "r²SCAN+SOC single point with independent-particle optics (8 atoms, 32 k-points, 2,048-point k-mesh for the optics, 138 empty bands): 23 min on 32 vCPUs (Intel Xeon).", "r²SCAN single point with independent-particle optics (8 atoms, 32 k-points, 2,048-point k-mesh for the optics, 69 empty bands): 5.7 min on 16 vCPUs (Intel Xeon).", "r²SCAN single point with independent-particle optics (8 atoms, 45 k-points, 69 empty bands, k·p interpolation between the k-points): 5.5 min on 4 vCPUs (Intel Xeon).", "Together these used 15 vCPU-hours."]}}